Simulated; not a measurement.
{"formula": "YNiGe3", "space_group": "Cmmm", "property": "barrier to an atom's migration", "of": {"atom": "Ge", "mechanism": "interstitial", "path": "the easiest"}, "method": {"name": "r²SCAN in a supercell, on paths from nudged elastic bands in the learned potential PET-MAD", "program": "The DFT code, with UPET 0.3.1 and ASE 3.30 for the paths", "known_error": ""}, "notes": ["The barrier is the least energy, above the lowest form of one isolated interstitial, at which the hops that were found join into an endless path. The energy to make the interstitial, its binding to other defects, and zero-point motion are left out.", "The supercell has 90 atoms and repeats every 12.2 Å, with the crystal's lattice held. The interstitial is neutral, since the crystal is a metal.", "The potential's own figures, the hops' lengths and the size corrections come from structures that the learned potential PET-MAD relaxed and DFT didn't. The potential was trained on r²SCAN.", "Each energy has its own size correction, for the strain between the defect and its periodic copies, which the potential finds in a cell of 270 atoms.", "An element's sites are numbered in the order in which the structure lists them.", "The search follows a limited number of forms and hops, and can miss a lower path.", "Fixed settings of the search for hops, unless a run says otherwise: BFGS relaxes the defect's forms to 0.015 eV/Å or for 150 steps, whichever comes first. Each hop is first relaxed halfway along, in up to 5 of the roomiest ways past the atoms in between. Only hops that may bear on a barrier, and a few more, get a band, by one of those ways. Another way gets one only if its middle lies below that band's top, so a lower way can be missed. A band starts with 5 to 9 images between its ends, and has springs of 1 eV/Å² and the improved tangent. FIRE moves it to 0.3 eV/Å or for 25 steps, and then, with its top image climbing and looser limits for the others, to 0.04 eV/Å or for 80 steps. A band that passes a resting place is split there. A top image that hasn't settled is then moved on its own, by BFGS. A hop is given up if its ends relax to other places, if over 0.12 eV/Å is left on its top image, or if an atom jumps over 2.2 Å between images. In a larger cell BFGS relaxes each form and saddle to 0.01 eV/Å or for 110 steps, with a saddle kept from moving along its unstable mode, or along its band if none is found. It counts as lost there if its fastest atom's distance to one of its 4 nearest neighbours changes by over 0.3 Å. Any band still running 120 minutes into the search is stopped, and so is any relaxation at 180 minutes.", "Fixed settings of the denser bands in PET-MAD: up to 12 hops that still have no saddle, and may decide the easiest path or the barrier that was asked for, get such bands from two starts, and keep the lower. Those have 7 to 35 images between their ends, whatever number the run has set, and springs of 5 eV/Å². FIRE moves them whole for up to 250 steps, and only then do their top images climb, by BFGS. They are given up 220 minutes into the search, and in this potential the search's other two limits on time are 180 minutes longer than usual.", "Fixed settings of DFT's correction of a hop: it takes up to 10 quasi-Newton steps, which start from the potential's force constants and move no atom over 0.2 Å. They end once the next is predicted to change the energy by under 0.02 eV, or 0.06 after the last that is allowed, and that change is added. A saddle whose first forces reach 0.15 eV/Å (rms) is also tested by a step off it, if any step is left."], "structure": {"cell": {"a": 4.073, "b": 21.48, "c": 4.082}, "sites": [["Y", "4i", 0, 0.1685, 0], ["Ni", "4j", 0, 0.39, 0.5], ["Ge", "4i", 0, 0.4428, 0], ["Ge", "4j", 0, 0.0574, 0.5], ["Ge", "4j", 0, 0.2837, 0.5]], "relaxed_in": "r²SCAN", "starting_structure": "a calculated one from the Materials Project"}, "values": {"barrier_eV": 0.43, "path_crosses_the_crystal": "along a", "hops_calculated_in_DFT": [{"between": "form A and form B", "atoms_move_by_Å": [1.27, 1.22], "saddle_above_the_lowest_form_eV": 0.43}, {"between": "form A and form A", "atoms_move_by_Å": [2.38, 2.38], "saddle_above_the_lowest_form_eV": 0.46}, {"between": "form B and form B", "atoms_move_in_step": false, "atoms_move_by_Å": [3.12, 2.22, 1.24, 1.22], "saddle_above_the_lowest_form_eV": 0.46}, {"between": "form B and form B", "atoms_move_in_step": false, "atoms_move_by_Å": [2.22, 2.22, 1.24, 1.22], "saddle_above_the_lowest_form_eV": 0.46}, {"between": "form A and form B", "atoms_move_by_Å": [2.38, 2.21, 1.22], "saddle_above_the_lowest_form_eV": 0.46}, {"between": "form B and form B", "atoms_move_in_step": false, "atoms_move_by_Å": [2.22, 2.21, 1.22, 1.22], "saddle_above_the_lowest_form_eV": 0.46}, {"between": "form B and form B", "atoms_move_in_step": false, "atoms_move_by_Å": [3.12, 3.12, 1.24, 1.22], "saddle_above_the_lowest_form_eV": 0.47}, {"between": "form B and form B", "atoms_move_in_step": false, "atoms_move_by_Å": [3.12, 3.12, 1.22, 1.22], "saddle_above_the_lowest_form_eV": 0.47}, {"between": "form B and form B", "atoms_move_in_step": false, "atoms_move_by_Å": [3.12, 2.21, 1.22, 1.22], "saddle_above_the_lowest_form_eV": 0.47}, {"between": "form A and form B", "atoms_move_in_step": false, "atoms_move_by_Å": [3.12, 2.39, 1.22], "saddle_above_the_lowest_form_eV": 0.47}], "energy_above_the_lowest_form_eV": {"form A": 0.0, "form B": 0.42}, "neighbours_of_the_atom_that_moves_farthest": {"at_the_limiting_saddle": "5 Ge at 2.44 to 2.79 Å, 2 Ni at 2.74 Å and 1 Y at 2.90 Å", "nearest_other_atom_there": "Ge at 3.09 Å"}, "size_correction_in_the_barrier_eV": -0.01, "by_the_learned_potential_alone": {"barrier_eV": 0.57, "energies_along_the_limiting_hop_without_size_correction_eV": [0.0, 0.05, 0.18, 0.38, 0.54, 0.58, 0.54], "limiting_hop_bows_by_Å": 0.0}}, "ground_state": {"method": "r²SCAN", "program": "dft", "energy_above_hull_meV_per_atom": 0, "magnetic_order": "none"}, "notes_on_the_results": {"notes": ["As the potential relaxes it, without DFT, the interstitial can rest in several forms. Form A is at (0.50, 0.50, 0.00), with 8 Ge at 2.62 Å, 2 Y at 3.50 Å and 8 Ni at 3.75 Å. Form B, which is 0.52 eV higher, is a pair of Ge atoms 2.41 Å apart, in place of one on a site of Ge1.", "On the potential's interstitial and saddle, r²SCAN found forces of 0.07 eV/Å (rms). Relaxing them in r²SCAN moved atoms by up to 0.09 Å. That took 1 step for the interstitial and 1 step for the saddle.", "Of 14 candidate hops, the potential has a finished band for 10. The search dropped 2 of the 14 beforehand, for lying over about 5 eV halfway or for sliding to another resting place. Those with no finished band include one from form A to form A, of 4.08 Å along c, whose roughly relaxed middle lies at 1.68 eV.", "By the potential alone, on structures that it relaxed and with its size corrections, joining hops into one network in the ac plane takes no more than its own easiest path.", "Joining hops into one network in all three directions takes 1.98 eV, by a calculation that rests partly on structures which only the potential relaxed.", "In the supercell the potential has 0.58 eV for the saddle that limits its own easiest path, and on the same structures, with no atom moved, a second potential, PET-OMat, has 0.36 eV."]}, "run_times": {"this_property": ["The learned potential PET-MAD, relaxations and nudged elastic bands for an interstitial's hops, then single points of the smaller cell in PET-OMat (91 atoms, at least 10 paths, minima and saddles relaxed again with 271 atoms): 21 min on 16 vCPUs (AMD EPYC).", "The learned potential PET-MAD, finite-difference Hessian to precondition DFT's steps, 12 runs (91 atoms): 73 s to 1.7 min each on 4 vCPUs, summing to 18 min.", "r²SCAN single point, 24 runs (91 atoms, 36 k-points): 70 s to 6.6 min each on 16 vCPUs, summing to 71 min.", "Together these used 26 vCPU-hours."]}}